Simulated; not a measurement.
{"formula": "RbCo5S8", "space_group": "C2/m", "property": "spin–orbit splittings at the band edges", "method": {"name": "r²SCAN with spin–orbit coupling", "program": "dft", "known_error": "In our tests on 11 semiconductors with no atom heavier than tellurium, r²SCAN's split-off energies were typically 5% under the measured ones (in Carrier and Wei, arXiv:cond-mat/0403409), while its gaps are usually too narrow, and its spin splittings have had only one test against measurement (Sakano et al., arXiv:1205.3005)."}, "notes": ["The bands, and so the gap, were made self-consistent with spin–orbit coupling, with no atom moved.", "The crystal has an inversion, which with time reversal keeps every level twofold, so no band's spins are split.", "Coordinates of k are in the reciprocal axes of the conventional cell."], "caution": "The crystal's structure or ground state is in some doubt; see the notes after the results.", "structure": {"cell": {"a": 17.281, "b": 3.34, "c": 8.25, "beta": 106.01}, "sites": [["Rb", "2a", 0, 0, 0], ["Co", "2d", 0, 0.5, 0.5], ["Co", "4i", 0.16, 0, 0.4779], ["Co", "4i", 0.2041, 0, 0.8271], ["S", "4i", 0.0773, 0, 0.6371], ["S", "4i", 0.2604, 0, 0.3449], ["S", "4i", 0.3232, 0, 0.018], ["S", "4i", 0.4126, 0, 0.6607]], "relaxed_in": "r²SCAN", "starting_structure": "a calculated one from the Alexandria database"}, "values": {"r²SCAN_gap_without_the_coupling_eV": 0.48, "r²SCAN_gap_with_the_coupling_eV": 0.47, "valence_top_at": "near k = (0.75, 0, 0.29)", "conduction_bottom_at": "near k = (0.05, 0.39, 0.47)", "valence_spin_splitting_meV": 0, "valence_spin_splitting_coefficient_α_eV_Å": 0, "conduction_spin_splitting_meV": 0, "conduction_spin_splitting_coefficient_α_eV_Å": 0}, "ground_state": {"method": "r²SCAN", "program": "dft", "energy_above_hull_meV_per_atom": 15, "magnetic_order": "none"}, "notes_on_the_results": {"notes": ["Without the coupling, neither edge is a threefold level that lies clear of the other bands, so no split-off energy is given.", "The remaining notes are on the crystal's structure and ground state.", "In r²SCAN, a gap as narrow as this crystal's is often half the real one, or less."]}, "run_times": {"this_property": ["r²SCAN+SOC single point with band energies (14 atoms, 80 k-points, with a search for the band edges over many further k-points): 34 s on 16 vCPUs (Intel Xeon)."]}}